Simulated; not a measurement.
{"formula": "Sb2S3", "space_group": "Pnma", "property": "the elastic constants, and the bulk, shear and Young's moduli", "method": {"name": "small strains, starting from the crystal as relaxed in LDA", "program": "our DFT code", "run_in": "LDA", "as_run": ["Our DFT code strained the relaxed crystal, in LDA."], "by_quantity": ["bulk modulus: LDA, Hill's mean"], "in_general": "The cell is strained slightly along each independent direction, its atoms are relaxed, and the elastic constants are read from the stresses, in the ground state's own method and magnetic order. The moduli are Hill's means for a dense polycrystal at 0 K. They say how a perfect crystal gives at first, and nothing of when it yields or breaks. Our DFT code, VASP or ABINIT gives the forces and stresses, and our own scripts fit the constants to them. Outside our DFT code they also relax the atoms, and they correct VASP's stress for its cutoff."}, "notes": ["Our DFT code strained the relaxed crystal, in LDA."], "structure": {"cell": {"a": 11.032, "b": 3.811, "c": 10.801}, "sites": [["Sb", "4c", 0.0207, 0.25, 0.1742], ["Sb", "4c", 0.344, 0.25, 0.9671], ["S", "4c", 0.0499, 0.25, 0.6271], ["S", "4c", 0.2123, 0.25, 0.3069], ["S", "4c", 0.3743, 0.25, 0.5583]], "relaxed_in": "LDA", "starting_structure": "a measured one from the Crystallography Open Database"}, "values": {"bulk_modulus_in_GPa": 38, "shear_modulus_in_GPa": 21, "Young's_modulus_in_GPa": 53}, "notes_on_the_results": {"notes": ["Elastic constants in GPa (atoms relaxed under strains of about 1%, x along a and y in the plane of a and b): C₁₁ = 45.3, C₁₂ = 22.4, C₁₃ = 18.7, C₂₂ = 104, C₂₃ = 34.1, C₃₃ = 68.1, C₄₄ = 35.5, C₅₅ = 18.6, C₆₆ = 11.5.", "A polycrystal, by Hill's mean: bulk modulus 37.9 GPa, shear modulus 20.8 GPa, Young's modulus 52.7 GPa, Poisson's ratio 0.27."]}, "run_times": {"this_calculation": ["Our DFT code, LDA relaxation in a fixed cell for the elastic constants, 7 runs (20 atoms, 40 k-points): from 15 s (3 steps) to 3.2 min (7 steps) on 16 vCPUs (Intel Xeon), summing to 8.4 min."]}}